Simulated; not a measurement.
{"formula": "Ti3Sb", "space_group": "Pmmn", "property": "electric field gradients and quadrupole couplings", "method": {"name": "r²SCAN", "program": "dft", "known_error": "In our tests on 74 crystals, none a known magnet or with a U, 83 quadrupole couplings lay typically 10% from the measured ones, but small ones can be far off, and in four salts with nearly degenerate d orbitals Fe's Mössbauer splittings were mostly 1.6 to 3 times too large."}, "notes": ["The gradients are for atoms at rest. Vzz is the tensor's principal value of largest size. A coupling is the size of eQVzz/h, for the isotope's tabulated quadrupole moment Q (Stone, IAEA, INDC(NDS)-0833, 2021). A site's number counts its element's sites in the structure's order.", "Spin–orbit coupling is left out, which can move the gradients at and beside Sb. In our tests it moved some heavy elements' by next to nothing, and Bi's in Bi₂Se₃ by over half.", "The gradients are those of the magnetic state, whose order, uneven filling of the orbitals or slight distortion can give a site a gradient or an asymmetry that the structure's symmetry forbids. Where it makes a site's atoms differ, the largest is given. An NQR line leaves out the hyperfine field of that order, which would split it.", "The remaining notes are on the crystal's structure and ground state.", "r²SCAN can give a metal moments that are too large, or that the real one lacks, and can choose the wrong order."], "caution": "Some of these results are doubtful; see the notes after them.", "structure": {"origin_choice": 2, "cell": {"a": 4.777, "b": 5.698, "c": 5.239}, "sites": [["Ti", "2a", 0.25, 0.25, 0.1474], ["Ti", "4e", 0.25, 0.5004, 0.6412], ["Sb", "2b", 0.25, 0.75, 0.1587]], "relaxed_in": "r²SCAN", "starting_structure": "a calculated one from the Open Quantum Materials Database"}, "values": {"sites": {"Ti1": {"Vzz_1e21_V_per_m2": -4.6, "asymmetry": 0.54, "isotope": "49Ti", "quadrupole_coupling_size_MHz": 27.5, "highest_NQR_line_MHz": 5.7}, "Ti2": {"Vzz_1e21_V_per_m2": 1.18, "asymmetry": 0.99, "isotope": "49Ti", "quadrupole_coupling_size_MHz": 7.06, "highest_NQR_line_MHz": 1.35}, "Sb": {"Vzz_1e21_V_per_m2": 3.37, "asymmetry": 0.16, "Vzz_axis": "along c", "isotope": "121Sb", "quadrupole_coupling_size_MHz": 44.3, "highest_NQR_line_MHz": 13.2}}}, "ground_state": {"method": "r²SCAN", "program": "dft", "energy_above_hull_meV_per_atom": 61, "magnetic_order": "antiferromagnetic"}, "notes_on_the_results": {"notes": ["By Löwdin's projections, Sb's p orbital along the axis of Vzz holds 1.28 electrons, and the two across it 1.31 each on average. These counts move charge from anions to cations, so they compare only between sites with like neighbours, and to about 0.03 electron. In our tests an imbalance of under 0.2 electron followed the gradient poorly.", "At Ti1 and Ti2, a coarser mesh of k-points may change the gradient by up to a quarter, or by 0.04 × 10²¹ V/m² where it is small.", "Where the asymmetry is near 1, Vzz's sign and axis say little.", "The remaining notes are on the crystal's structure and ground state.", "The crystal lies 61 meV per atom above another structure of this formula, a measured one (COD 1531827) in space group Pm-3n."]}, "run_times": {"this_property": ["r²SCAN single point with electric field gradients, 2 runs (16 atoms, spin-polarised): 86 s (660 k-points) and 87 s (336 k-points) on 16 vCPUs (Intel Xeon).", "r²SCAN single point (16 atoms, 336 k-points, spin-polarised): 2.2 min on 16 vCPUs (Intel Xeon).", "Together these used 81 vCPU-minutes."]}}